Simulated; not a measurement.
{"formula": "NaFeNbSe3", "space_group": "P2_1/m", "property": "refractive index and optical absorption", "method": {"name": "r²SCAN by independent particles, moved to HSE06's gap, without excitons, local fields, phonons or spin–orbit coupling", "program": "dft", "known_error": "We have no test on magnets, and in our tests on 54 other crystals with direct gaps over 1.2 eV, it missed the refractive index measured below the gap by 3% on average."}, "notes": ["HSE06 can open a false gap in a magnetic chalcogenide, pnictide or intermetallic compound of V, Cr, Fe, Co or Ni that is really a metal, or make a real gap far too wide: in one of our tests three times the measured one.", "The onsets share the error of HSE06's gap. In our tests on 44 magnetic insulators of 3d metals, HSE06 missed the measured gap, mostly an edge of absorption, by 0.7 eV on average, and was usually too wide.", "The remaining notes are on the crystal's structure and ground state.", "r²SCAN's large moments can open a gap in a chalcogenide or pnictide of Fe, Co or Ni that is really a metal, as FeSe is, though a real gap may also be over twice as wide.", "r²SCAN can choose the wrong magnetic order, or give one to a crystal that really has none.", "r²SCAN puts the magnetic metals Cr, Fe and Co too low in energy beside many of their compounds, so this crystal's energy above the hull may be too high."], "caution": "Some of these results are doubtful; see the notes after them.", "values": {"refractive_index_at_long_wavelengths": 3.5, "electronic_permittivity": 12.2, "refractive_index_at_589_nm": 3.15, "refractive_index_at_589_nm_by_polarisation": {"along b": 3.09, "at 28° from a": 3.09, "at 50° from c": 3.44}, "birefringence_at_long_wavelengths": 1.122, "birefringence_at_589_nm": 0.349, "abbe_number": null, "onset_of_direct_absorption_at_1_per_μm_eV": 1.13, "onset_above_band_gap_eV": 0.3, "onset_of_direct_absorption_at_10_per_μm_eV": 1.25, "direct_absorption_at_589_nm_per_μm": 24, "efficiency_of_an_ideal_solar_cell_0.5_μm_thick_by_direct_absorption_percent": 22.5}, "structure": {"cell": {"a": 7.805, "b": 3.641, "c": 9.536, "beta": 111.35}, "sites": [["Na", "2e", 0.2362, 0.25, 0.2201], ["Fe", "2e", 0.4177, 0.25, 0.8985], ["Nb", "2e", 0.7938, 0.25, 0.3178], ["Se", "2e", 0.427, 0.25, 0.6497], ["Se", "2e", 0.7602, 0.25, 0.0369], ["Se", "2e", 0.938, 0.25, 0.6275]], "relaxed_in": "r²SCAN", "starting_structure": "a calculated one from the Open Quantum Materials Database"}, "ground_state": {"method": "r²SCAN", "program": "dft", "energy_above_hull_meV_per_atom": 21, "magnetic_order": "antiferromagnetic", "kind_of_order_is_decided_in_this_method": false}, "notes_on_the_results": {"notes": ["Every transition is moved up by 0.54 eV, which makes the least direct gap 0.93 eV, as in HSE06. The band gap in HSE06 is 0.84 eV, and without phonons nothing is absorbed between the two.", "The transition across r²SCAN's least direct gap is forbidden or nearly so: its Kane energy 2|p|²/m is under 0.01 eV. The first transition at that point whose mean Kane energy is 1 eV or more lies 0.59 eV higher.", "Some polarisation reaches 1 per μm at 1.13 eV, and at 1.28 eV all of them do, a spread of 0.16 eV. The first polarisation lies at 53° from c and the last at 33° from c, 86° apart.", "Up to 8 eV, the mean ε₂, smoothed by 0.1 eV, has peaks of 11 at 1.6 eV, 9.5 at 3.5 eV and 8.7 at 5.0 eV.", "Light of 589 nm lies above the direct gap, so the index there is the real part of a complex one, which we haven't tested and which can change fast with the wavelength. The mean index rises by 0.0416 from 656 to 486 nm, for an Abbe number of 51.6, which doesn't count, since the crystal absorbs at or near those wavelengths.", "Sunlight (AM1.5G) offers 52.6 mA/cm² above the band gap of 0.84 eV, of which a film 500 nm thick on a mirror, with no reflection at its front, absorbs 44.6 by direct transitions. With only the radiative loss of a perfect absorber with that gap, a film's efficiency would be 22.5%. That is as uncertain as the absorption near the edge.", "The shift exceeds the gap that it corrects, so the strength of the absorption near the edge is uncertain. Where that absorption is strong, the index is uncertain too, even at long wavelengths. In a magnet one shift for all transitions is crude, and those within an ion's own shell, which colour many such crystals, are missing.", "The remaining notes are on the crystal's structure and ground state.", "The magnetic order is undecided, since the lowest states are too close to rank with confidence.", "The gap depends on the order: in r²SCAN and on the same k-points, another state, with a net moment of 2.0 μB per formula unit, has no gap."]}, "run_times": {"this_property": ["HSE06 single point with band energies, 2 runs (24 atoms, 18 k-points, bands at 10 k-points, spin-polarised): 2.3 min each on 32 vCPUs (Intel Xeon).", "PBEsol+U single point, 5 runs (24 atoms, 6 k-points, spin-polarised): 16 to 32 s each on 4 vCPUs (Intel Xeon), summing to 1.8 min.", "PBEsol+U search for the lowest filling of the orbitals (24 atoms, 6 k-points, spin-polarised, light settings): 14 min on 4 vCPUs (Intel Xeon).", "r²SCAN single point with independent-particle optics (24 atoms, 192 k-points, 96-point k-mesh for the optics, 308 bands, k·p interpolation between the k-points, spin-polarised): 5.4 min on 16 vCPUs (Intel Xeon).", "r²SCAN single point with independent-particle optics (24 atoms, 192 k-points, 1 k-point for the optics, 70 empty bands, spin-polarised): 3.0 min on 16 vCPUs (Intel Xeon).", "Together these used 5.7 vCPU-hours."]}}